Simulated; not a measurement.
{"formula": "K6H3ClF2", "space_group": "C2/m", "property": "refractive index and optical absorption", "method": {"name": "r²SCAN by independent particles, moved to HSE06's gap, without excitons, local fields, phonons or spin–orbit coupling", "program": "dft", "known_error": "In our tests on 54 crystals with direct gaps over 1.2 eV, it missed the refractive index measured below the gap by 3% on average, while Abbe numbers were about a quarter too high, and absorption near the edge was often only half the measured."}, "notes": ["The onsets rest on HSE06's gap, which is too narrow in such halides, and leave out excitons, which lower a real edge and so take back part of that error. In our tests on five, that gap lay from 1.5 eV under the measured edge of absorption to 0.3 above it.", "Coordinates of k are in the reciprocal axes of the conventional cell.", "The remaining notes are on the crystal's structure and ground state.", "The gap in r²SCAN is typically 20 to 30% too narrow, by our tests."], "structure": {"cell": {"a": 17.486, "b": 3.997, "c": 8.061, "beta": 103.18}, "sites": [["K", "4i", 0.1712, 0, 0.0727], ["K", "4i", 0.1749, 0, 0.6033], ["K", "4i", 0.4957, 0, 0.2222], ["H", "2a", 0, 0, 0], ["H", "4i", 0.333, 0, 0.6754], ["Cl", "2c", 0, 0, 0.5], ["F", "4i", 0.3298, 0, 0.1577]], "relaxed_in": "r²SCAN", "starting_structure": "a calculated one from the Alexandria database"}, "values": {"refractive_index_at_long_wavelengths": 1.52, "electronic_permittivity": 2.3, "refractive_index_at_589_nm": 1.54, "birefringence_at_long_wavelengths": 0.007, "birefringence_at_589_nm": 0.009, "abbe_number": 29, "onset_of_direct_absorption_at_1_per_μm_eV": 5.36, "onset_above_band_gap_eV": 0.73, "onset_of_direct_absorption_at_10_per_μm_eV": 5.49, "direct_absorption_at_589_nm_per_μm": 0, "efficiency_of_an_ideal_solar_cell_0.5_μm_thick_by_direct_absorption_percent": 0.0}, "ground_state": {"method": "r²SCAN", "program": "dft", "energy_above_hull_meV_per_atom": 31, "magnetic_order": "none"}, "notes_on_the_results": {"notes": ["Every transition is moved up by 0.67 eV, which makes the least direct gap 4.94 eV, as in HSE06. The band gap in HSE06 is 4.64 eV, and without phonons nothing is absorbed between the two.", "The transition across r²SCAN's least direct gap, at a point near k = (1.14, 0, −0.44), is weak: its Kane energy 2|p|²/m is 0.04 eV, as a mean over polarisations. The first transition at that point whose mean Kane energy is 1 eV or more lies 0.48 eV higher.", "Direct absorption that is under 1 per μm, but can still matter in a thick piece, begins at the least direct gap of 4.94 eV.", "Some polarisation reaches 1 per μm at 5.21 eV, and at 5.45 eV all of them do, a spread of 0.23 eV. The first polarisation lies perpendicular to the ab plane and the last along b, 90° apart.", "Up to 12 eV, the mean ε₂, smoothed by 0.1 eV, has peaks of 2.9 at 6.0 eV and 1.8 at 9.8 eV."]}, "run_times": {"this_property": ["HSE06 single point with band energies (12 atoms, 25 k-points, bands at 7 k-points): 30 s on 16 vCPUs (Intel Xeon).", "r²SCAN single point with independent-particle optics (12 atoms, 80 k-points, 91 bands, k·p interpolation between the k-points): 77 s on 4 vCPUs (Intel Xeon).", "r²SCAN single point with independent-particle optics (12 atoms, 80 k-points, 1 k-point for the optics, 27 empty bands): 26 s on 4 vCPUs (Intel Xeon).", "Together these used 15 vCPU-minutes."]}}